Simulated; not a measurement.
{"property": "migration barrier of a dopant or an impurity", "host": "SiC", "host_structure": "3C", "guest": "B", "defect": "interstitial B", "charge": 3, "unpaired_electrons": 0, "choice_of_charge": "A rough first look in r²SCAN tried the charges +3, +1 and −1. This one was taken as the lowest of those over part of the gap. It needn't be the stable one at a given Fermi level.", "definition": "The highest point of the lowest path that was found on which the guest can travel without end in at least one direction, counted from the defect's lowest form (a form is a relaxed local minimum), at a fixed charge and spin. As for diffusion in equilibrium, the path needn't pass through that form, though a guest that starts there has to get out of it first. The guest may take a host atom's site while that atom stays beside it (within 3.3 Å for the lowest form, unless the path has a lower one, and about 4.7 Å on the way, or 0.3 Å more in the larger cell). It leaves out the energy to form the defect, and any trapping at others.", "method": "Plane-wave PAW DFT in our DFT code, on the host's r²SCAN lattice, with the supercell fixed and all atoms free. Forms were relaxed from many starts and joined by climbing-image elastic bands, in r²SCAN at 420 eV, in 128 sites with one mean-value k-point. The search then went on from its low forms and hops in 250 sites with one mean-value k-point. In all it took 77 relaxations and 38 bands in r²SCAN. r²SCAN's barrier is from single points on the deciding structures, at 520 eV with 2×2×2 k-points. HSE06's adds to each of those the change from r²SCAN to HSE06 in the 128-site cell, where both relaxed the forms and the bands. HSE06 had no search of its own. The barrier has no spin polarisation. Single points at 420 eV, with the searches' k-points, then tested the lowest form and the highest saddle against r²SCAN's triplet and, if that lay under 2.5 eV above, against a start with opposite spins. Warnings about magnetism can come from those. A charged cell has a uniform background, and no correction, which would nearly cancel in a barrier. There is no zero-point, thermal, spin–orbit or added dispersion term.", "known_errors": "Against measured barriers of interstitials, r²SCAN missed 13 in covalent semiconductors, mostly silicon, by 0.11 eV on average (at worst 0.75 too low); 5 of H, Li and He in TiO₂, SnO₂ and In₂O₃ by 0.42 eV on average (at worst 1.15 too low); and 10 loosely measured ones, most in nitrides, by 0.43 eV on average (at worst 1.15 too low). HSE06 did about as well. None was of a halogen or in HfO₂, ZrO₂ or Al₂O₃, and a measured barrier can include trapping or be along a harder direction. The search can miss a lower form or path. A second one, with other random starts and twice the effort, moved 3 of 97 barriers by over 0.1 eV. VASP, on the same structures, came within 0.02 eV of 18 r²SCAN barriers of closed-shell defects in hosts with a gap, on average, and 0.11 at worst.", "migration_barrier_eV": {"r2SCAN": 2.91, "HSE06": 3.08}, "r2SCAN_barrier_is_for_travel": "in all three dimensions", "directions": {"about": "These are r²SCAN's as relaxed, and those by extent count from form A. Directions and planes are in the conventional cell, and stand for their equivalents, which together may span more dimensions than one path does. All but the lowest had a lighter search, and so are upper bounds.", "r2SCAN_barriers_by_extent_of_travel_eV": {"in all three dimensions": 2.92}}, "path": {"about": "Structures and energies here are r²SCAN's as relaxed, before the final single points, and energies count from form A. A letter stands for all of a form's copies by symmetry, and a hop may be taken either way. Up to five of the lowest forms are listed, with those on the path. Other atoms than those named may lie well off their sites.", "forms": {"A": {"r2SCAN_energy_eV": 0.0, "is": "B between the sites. Nearest to the guest are 4 C at 1.74 to 1.75 Å."}, "B": {"r2SCAN_energy_eV": 1.63, "is": "B 0.3 Å from a site of Si, with a displaced Si atom 2.3 Å from it. Nearest to the guest are 2 C at 1.60 to 1.61 Å and 1 C at 1.95 Å."}, "C": {"r2SCAN_energy_eV": 3.62, "is": "B 0.7 Å from a site of C. Nearest to the guest are 1 C at 1.34 Å and 1 Si at 1.78 Å."}}, "hops": [{"hop": 1, "between": ["A", "A"], "largest_moves": "B by 3.1 Å", "r2SCAN_energies_along_it_eV": [0.0, 0.8, 1.91, 2.92, 2.91, 2.39, 1.32, 0.35, 0.0], "is_the_highest": true}], "a_sequence_of_hops_that_repeats": [1], "at_the_highest_saddle": "Nearest to the guest are 2 C at 1.47 to 1.63 Å, 1 Si at 1.92 Å and 1 C at 2.02 Å."}, "r2SCAN_as_relaxed_by_sites_in_the_supercell_eV": {"128": 2.88, "250": 2.92, "128, for the larger cell's form and saddle": 2.88}, "structures": {"about": "The cells are the host's r²SCAN ones. The atoms are those within 4.5 Å of the guest, in Å from it, as r²SCAN relaxed them. The saddle needn't lie beside the lowest form.", "space_group": "F-43m (216)", "conventional_cell_ang": [[4.356, 0.0, 0.0], [0.0, 4.356, 0.0], [0.0, 0.0, 4.356]], "supercell_ang": [[0.0, 10.891, 10.891], [10.891, 0.0, 10.891], [10.891, 10.891, 0.0]], "lowest_form": ["B 0.00 0.00 0.00", "C -1.00 1.01 1.01", "C -1.00 -1.01 -1.01", "C 1.01 1.01 -1.01", "C 1.01 -1.01 1.01", "Si -2.30 0.00 0.00", "Si 0.00 0.00 -2.31", "Si 0.00 2.31 0.00", "Si 0.00 -2.31 0.00", "Si 0.00 0.00 2.31", "Si 2.31 0.00 0.00", "C -3.28 1.10 -1.10", "C -3.28 -1.10 1.10", "C -1.10 3.28 -1.10", "C -1.10 1.10 -3.28", "C -1.10 -1.10 3.28", "C -1.10 -3.28 1.10", "C 1.10 3.28 1.10", "C 1.10 -1.10 -3.28", "C 1.10 1.10 3.28", "C 1.10 -3.28 -1.10", "C 3.29 1.10 1.10", "C 3.29 -1.10 -1.10", "Si -2.18 2.19 -2.19", "Si -2.18 -2.19 2.19", "Si 2.19 2.19 2.19", "Si 2.19 -2.19 -2.19", "Si -2.19 2.20 2.20", "Si -2.19 -2.20 -2.20", "Si 2.20 2.20 -2.20", "Si 2.20 -2.20 2.20"], "highest_saddle": ["B 0.00 0.00 0.00", "C 0.66 0.42 1.24", "C -1.39 0.29 -0.79", "Si -1.10 -1.55 -0.25", "C 0.61 -1.73 -0.86", "Si 1.80 1.52 0.13", "Si -0.39 1.48 -2.07", "Si 1.75 -0.69 -2.06", "C 0.65 2.55 -0.94", "Si -0.47 1.47 2.36", "C -1.72 -2.01 1.33", "C 2.82 0.36 -0.94", "Si 1.73 -0.75 2.33", "Si -2.64 1.44 0.22", "C 0.64 0.35 -3.13", "C -1.54 2.54 1.25", "Si 1.73 -2.93 0.20", "Si -2.69 -0.81 -2.10", "C 2.80 -1.82 1.24", "Si -2.68 -0.76 2.37", "Si -0.46 3.63 0.16", "Si -0.50 -2.99 -2.13", "C -1.55 0.33 3.40", "Si -0.48 -2.98 2.38", "C 0.60 -1.83 3.40", "C -3.73 0.33 1.25", "C -1.56 -1.84 -3.15", "Si 3.91 -0.74 0.16", "C 2.82 2.54 1.27", "Si -2.83 -3.09 0.23", "C 0.62 -4.01 1.25", "C -3.72 -1.85 -0.91", "C -1.55 2.51 -3.09", "C 0.63 2.53 3.44", "Si -0.45 -0.73 -4.24", "C -1.57 -3.98 -0.91", "C 2.80 0.35 3.42"]}, "warnings_in_any_run_including_those_set_aside": {"cutoff_below_recommended": "The cutoff of 420 eV is below the recommended 500 eV.", "lost_moment": "An atom or the cell lost its initial magnetic moment.", "neb_end_point": "The last end point has a residual force of 0.0738 eV/Å, so the barrier from this end point is underestimated."}, "run_times": ["a first look at one charge, with several r²SCAN relaxations side by side, in our DFT code (129 atoms): 144 s on 16 vCPUs (AMD EPYC).", "a stretch of the search, which is many r²SCAN relaxations and elastic bands, in our DFT code, 2 runs (129 to 251 atoms): 1,235 to 4,988 s each on 16 vCPUs (AMD EPYC).", "r²SCAN single point, in our DFT code, 2 runs (129 atoms): 19 to 20 s each on 16 vCPUs (AMD EPYC).", "r²SCAN single point, at the higher cutoff and on the finer mesh, in our DFT code, 2 runs (251 atoms): 105 to 158 s each on 16 vCPUs (AMD EPYC).", "relaxations in r²SCAN and then in HSE06, in our DFT code (129 atoms): 67 s on 16 vCPUs (AMD EPYC).", "elastic bands in r²SCAN and then in HSE06, with their ends' relaxations, in our DFT code (129 atoms): 563 s on 16 vCPUs (AMD EPYC).", "HSE06 single point, in our DFT code (129 atoms): 75 s on 16 vCPUs (AMD EPYC).", "r²SCAN single points that test a closed shell against spin-polarised states, in our DFT code (251 atoms): 213 s on 16 vCPUs (AMD EPYC).", "r²SCAN and HSE06 single points that test a closed shell against spin-polarised states, in our DFT code, 2 runs (129 atoms): 303 to 319 s each on 16 vCPUs (AMD EPYC)."]}